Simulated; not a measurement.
{"formula": "CaV2O6", "space_group": "C2/m", "property": "point defect", "of": {"defect": "interstitial V"}, "method": {"name": "DD-RSH-CAM supercell at one k-point, with the atoms held where r²SCAN left them after a search in PBEsol, and corrected for its size", "program": "VASP 6.6.1, with our DFT code for the band gap and the permittivities, and pydefect 0.10.1 for the correction"}, "notes": ["Charges from +5 to −1 were calculated, in a supercell of 54 atoms whose images lie 9.5 Å apart. There, at one mean-value k-point, away from Γ, VASP relaxed 35 defect structures with PBEsol, and then, with r²SCAN, the best at each charge that the defect held. A relaxation stops, often at its first step in the second functional, once it is predicted to gain under 4 meV more in the first or 8 meV in the second, and that gain is counted. One that runs out of steps may have up to 50 meV left. The size correction (after Kumagai and Oba) uses a static permittivity of 7.4 to 17.5 by axis.", "Only its likeliest places were calculated, so a lower one may have been missed. Only the nearest neighbours are listed, so longer bonds may be left out.", "The remaining notes are on the crystal's structure and ground state.", "A crystal with this formula and space group has been made, but this one began from another, predicted structure, and needn't have the same arrangement of atoms.", "In our tests on thirteen oxides of pentavalent V, the gap in r²SCAN was from 13% narrower than the measured one to 30% wider, and more often wider."], "caution": "Some of these results are doubtful; see the notes after them.", "structure": {"cell": {"a": 10.111, "b": 3.636, "c": 7.131, "beta": 103.51}, "sites": [["Ca", "2a", 0, 0, 0], ["V", "4i", 0.2362, 0, 0.6712], ["O", "4i", 0.0901, 0, 0.7282], ["O", "4i", 0.246, 0, 0.3964], ["O", "4i", 0.36, 0, 0.874]], "relaxed_in": "r²SCAN", "starting_structure": "a calculated one from the Alexandria database"}, "values": {"host_band_gap_eV": 6.41, "stable_charges": null, "transition_levels": [{"charges": "+5/+4", "above_valence_band_eV": null, "below_conduction_band_eV": null}, {"charges": "+4/+3", "above_valence_band_eV": null, "below_conduction_band_eV": null}, {"charges": "+3/+2", "above_valence_band_eV": null, "below_conduction_band_eV": null}, {"charges": "+2/0", "above_valence_band_eV": null, "below_conduction_band_eV": null}, {"charges": "0/-1", "above_valence_band_eV": null, "below_conduction_band_eV": null}]}, "ground_state": {"method": "r²SCAN", "program": "our DFT code", "energy_above_hull_meV_per_atom": 0, "magnetic_order": "none"}, "notes_on_the_results": {"notes": ["VASP then ran DD-RSH-CAM on seven of the defect's structures and on the perfect cell, with the atoms held. Those are the states that were stable in r²SCAN or might become so, with any other spin that lay lowest in PBEsol but that neither of the two could hold, and the hybrid hasn't tested any other charge. The valence-band top is the perfect cell's highest level, moved by r²SCAN's step from its k-point to the true top, and the gap of 6.4 eV is DD-RSH-CAM's by our DFT code. DD-RSH-CAM's share of exact exchange falls from 100% at short range to 27% at long range, which is the inverse of the crystal's electronic permittivity, and is half way between at 0.4 Å. Where a band edge is made of d levels whose shell isn't full, DD-RSH-CAM's gap can be far too wide: by 1 to 3 eV in the monoxides from MnO to NiO (Liu et al., 2020, J. Phys.: Condens. Matter 32, 015502). In our tests it is 0.7 eV too wide in TiO₂, whose shell is empty, and in LiCoO₂, whose cobalt has no moment, it is 6.5 eV where HSE06 gives 4.2.", "As the Fermi level rises through the gap, the defect's charge seems to go from +5 to +4, then +3, then +2, then 0, then −1. (+5/+4) isn't settled, and came out 0.97 eV above the valence-band top and 5.44 eV below the conduction-band bottom. (+4/+3) isn't settled, and came out 2.18 eV above the valence-band top and 4.22 eV below the conduction-band bottom. (+3/+2) isn't settled, and came out 2.61 eV above the valence-band top and 3.80 eV below the conduction-band bottom. (+2/0) isn't settled, and came out 2.82 eV above the valence-band top and 3.58 eV below the conduction-band bottom. It takes more than one electron at once (negative U), and there the charge +1 lies 0.42 eV higher. (0/−1) isn't settled, and came out 2.87 eV above the valence-band top and 3.54 eV below the conduction-band bottom.", "Counting from the valence-band top, the study from r²SCAN's energies, in HSE06's gap of 4.5 eV, has (+5/+4) at 1.19 eV; (+4/+3) at 1.85 eV; (+3/+2) at 2.29 eV; (+2/+1) at 2.57 eV; (+1/0) at 3.19 eV; (0/−1) at 4.08 eV. That puts (+5/+4) 3.32 eV, (+4/+3) 2.65 eV, (+3/+2) 2.22 eV, (+2/+1) 1.94 eV, (+1/0) 1.31 eV and (0/−1) 0.42 eV below HSE06's conduction-band bottom.", "At a charge of +3, with two unpaired electrons and 86% of the atoms' spin on two V, it has 5 O at 1.74 to 1.93 Å. At a charge of +4, with one unpaired electron and 84% of the atoms' spin on one V, it has 5 O at 1.72 to 1.91 Å. At a charge of +2, with three unpaired electrons and 87% of the atoms' spin on three V, it has 5 O at 1.80 to 1.94 Å. At a charge of +5, it has 5 O at 1.72 to 1.93 Å. At a charge of 0, with five unpaired electrons and 91% of the atoms' spin on five V, it has 6 O at 2.01 to 2.11 Å.", "At a charge of +2, DD-RSH-CAM leaves a force of 5.2 eV/Å, net of any in the perfect cell, on an atom, so that state might gain up to some tenths of an eV by relaxing.", "Where V has a partly filled d or f shell, its levels are less sure, since its structures and spins come from semilocal functionals, and a hybrid too can misplace such a shell. At a charge of −1 the host's own atoms have taken moments in the hybrid, which the runs without spin lack. That can make it far too stable, so these levels and energies can't be trusted. At a charge of +5 the correction for the cell's size is 4.8 eV. It takes the charge as a point, and hasn't been tested here at so high a charge, so what rests on that state is less sure than usual.", "In r²SCAN another spin lay about as low at a charge of +2. The hybrid may not have been run with that spin, so such a charge may be more stable than it seems here."], "on_the_method": {"known_error": "This sort of defect wasn't checked systematically, but donors' levels deeper than 0.1 eV were 0.4 eV from measured ones on average, and anion vacancies' 0.2 eV."}}, "run_times": {"this_property": ["Our DFT code, r²SCAN DFPT permittivity and Born charges with their ground state (9 atoms, 100 k-points, further k-points of its own for the field's response): 11 s on 16 vCPUs (AMD EPYC).", "Our DFT code, RPA@r²SCAN dielectric matrix at one q-point with its ground state (9 atoms, 9 k-points, 1,144 empty bands, 150 eV screening cutoff): 22 s on 16 vCPUs (Intel Xeon).", "Our DFT code, DD-RSH-CAM single point (9 atoms, 50 k-points): 41 s on 16 vCPUs (Intel Xeon).", "Our DFT code, DD-RSH-CAM's screened stand-in single point with band energies (9 atoms, 50 k-points, bands at 4 k-points): 41 s on 16 vCPUs (Intel Xeon).", "Our DFT code, r²SCAN single point (9 atoms, 100 k-points): 7 s on 4 vCPUs (AMD EPYC).", "Our DFT code, HSE06 single point with band energies (9 atoms, 50 k-points, bands at 4 k-points): 43 s on 16 vCPUs (AMD EPYC).", "Our DFT code, r²SCAN single point with band energies (9 atoms, 162 k-points, bands at 4 k-points): 7 s on 4 vCPUs (AMD EPYC).", "Our DFT code, r²SCAN DFPT Γ-point phonons, permittivity and Born charges with their ground state (9 atoms, 100 k-points, further k-points of its own for the field's response): 17 s on 16 vCPUs (AMD EPYC).", "pydefect, finite-size charge corrections, 45 runs: 2 to 4 s each on 4 vCPUs, summing to 1.8 min.", "Its runs, timed or not, include those on the perfect crystal, and the semilocal search for the defect's structures."]}}